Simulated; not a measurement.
{"formula": "TiV4Mo5", "space_group": "P4/mmm", "property": "orbital make-up of the electronic states", "method": {"name": "r²SCAN, with Löwdin's projections of the states", "program": "our DFT code", "known_error": "In our tests on 61 crystals, our DFT code and VASP agreed within 0.05 eV on a centre and 1 point on a share nine times in ten, but another choice of orbitals often changes a share by 10 to 60% of itself, and typically moves a centre by 0.1 eV, or by 0.3 for an early metal's d and 0.7 for a metal's p."}, "notes": ["Our DFT code projects the states on free atoms' orbitals, made orthogonal by Löwdin's method, and our own script averages over energy, so counts and shares are approximate.", "A shell's centre is the mean energy of the middle 80% of its filled states, over all its element's atoms, and its marks are the means around their 10% and 90% points. Its count includes its share of the bonds, so a formally empty shell has one too.", "Energies are from the Fermi level, and states are counted down to −17 eV. A shell may have gaps between its marks, so its centre is a mean and needn't be a level. Weight in a distant band can pull a mark far out, and the centre too.", "Densities of states are of both spins, and are converged to about 5%, except beside narrow peaks and in dips. Those at the Fermi level are averaged over about 0.1 eV, so beside a steep edge they take in its tail.", "The rest of the states lies in shells that aren't named, such as most elements' outer s, or in no orbital, as between the atoms. Most metals' empty p shells aren't projected on, so their neighbours' counts and shares take in part of that weight."], "structure": {"cell": {"a": 3.067, "c": 15.466}, "sites": [["Ti", "1a", 0, 0, 0], ["V", "2g", 0, 0, 0.2033], ["V", "2g", 0, 0, 0.4015], ["Mo", "1d", 0.5, 0.5, 0.5], ["Mo", "2h", 0.5, 0.5, 0.1069], ["Mo", "2h", 0.5, 0.5, 0.303]], "relaxed_in": "r²SCAN", "starting_structure": "a calculated one from the Alexandria database"}, "values": {"filled_shells": {"Ti 3d": {"electrons_per_atom": 2.8, "centre_eV": -1.45, "lower_mark_eV": -3.3, "upper_mark_eV": -0.2}, "V 3d": {"electrons_per_atom": 3.9, "centre_eV": -1.59, "lower_mark_eV": -3.4, "upper_mark_eV": -0.3}, "Mo 4d": {"electrons_per_atom": 5.4, "centre_eV": -2.05, "lower_mark_eV": -3.7, "upper_mark_eV": -0.5}}, "states_at_the_fermi_level_per_eV_per_atom": 0.91, "mean_states_per_eV_per_atom_in_ranges_from_the_fermi_level": {"−1.5 to 0 eV": 1.4, "−0.3 to 0 eV": 1.29, "0 to 0.3 eV": 0.69, "0 to 1.5 eV": 0.58}, "shares_at_the_fermi_level_percent": {"Mo 4d": 38, "V 3d": 33, "Ti 3d": 12, "the rest": 17}, "states_at_the_fermi_level_per_eV_per_atom_of_its_element": {"Ti 3d": 1.06, "V 3d": 0.75, "Mo 4d": 0.69}}, "ground_state": {"method": "r²SCAN", "program": "our DFT code", "energy_above_hull_meV_per_atom": 28, "magnetic_order": "none"}, "notes_on_the_results": {"notes": ["Within 1.5 eV of the Fermi level the density of states, per eV and atom and averaged over about 0.1 eV, is highest (1.73) at −0.50 eV. Within 1.5 eV of the Fermi level it is lowest (0.38) at +0.65 eV."]}, "run_times": {"this_property": ["Our DFT code, r²SCAN single point with density of states (10 atoms, 432 k-points, 2,205-point k-mesh for the density of states): 18 s on 16 vCPUs (AMD EPYC)."]}}